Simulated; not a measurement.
{"formula": "Cs2PbV2O7", "space_group": "R-3m", "property": "spin–orbit splittings at the band edges", "method": {"name": "r²SCAN with spin–orbit coupling", "program": "dft", "known_error": "In our tests on 11 semiconductors with no atom heavier than tellurium, r²SCAN's split-off energies were typically 5% under the measured ones (in Carrier and Wei, arXiv:cond-mat/0403409), while its gaps are usually too narrow, and its spin splittings have had only one test against measurement (Sakano et al., arXiv:1205.3005)."}, "notes": ["The bands, and so the gap, were made self-consistent with spin–orbit coupling, with no atom moved.", "The crystal has an inversion, which with time reversal keeps every level twofold, so no band's spins are split.", "Coordinates of k are in the reciprocal axes of the conventional cell.", "The remaining notes are on the crystal's structure and ground state.", "In a chromate or an alkali metal's vanadate, the gap in r²SCAN can be too wide, as four were by 15 to 23% in our tests."], "structure": {"cell": {"a": 6.395, "c": 22.367}, "sites": [["Cs", "6c", 0, 0, 0.2544], ["Pb", "3a", 0, 0, 0], ["V", "6c", 0, 0, 0.4201], ["O", "3b", 0, 0, 0.5], ["O", "18h", 0.1439, 0.8561, 0.6046]], "relaxed_in": "r²SCAN", "starting_structure": "a calculated one from the Alexandria database"}, "values": {"r²SCAN_gap_without_the_coupling_eV": 3.48, "r²SCAN_gap_with_the_coupling_eV": 3.38, "valence_top_at": "near k = (0.33, 0.33, 0.25)", "conduction_bottom_at": "zone-boundary point k = (0.5, 0, 0.5)", "valence_spin_splitting_meV": 0, "valence_spin_splitting_coefficient_α_eV_Å": 0, "conduction_spin_splitting_meV": 0, "conduction_spin_splitting_coefficient_α_eV_Å": 0}, "ground_state": {"method": "r²SCAN", "program": "dft", "energy_above_hull_meV_per_atom": 27, "magnetic_order": "none"}, "notes_on_the_results": {"notes": ["Without the coupling, neither edge is a threefold level that lies clear of the other bands, so no split-off energy is given."]}, "run_times": {"this_property": ["r²SCAN+SOC single point with band energies (12 atoms, 36 k-points, with a search for the band edges over many further k-points): 5 s on 16 vCPUs (AMD EPYC)."]}}